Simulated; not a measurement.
{"formula": "BaZn2(AsO4)2", "space_group": "P2_1/c", "property": "point defect", "of": {"defect": "La on Ba's site"}, "method": {"name": "HSE06 supercell at one k-point, with the atoms held where r²SCAN left them after a search in PBEsol, and corrected for its size", "program": "VASP 6.6.1, with our DFT code for the band gap and the permittivities, and pydefect 0.10.1 for the correction"}, "notes": ["Charges from +1 to −1 were calculated, in a supercell of 104 atoms whose images lie 12.7 Å apart. There, at one mean-value k-point, away from Γ, VASP relaxed eleven defect structures with PBEsol, and then, with r²SCAN, the best at each charge that the defect held. A relaxation stops, often at its first step in the second functional, once it is predicted to gain under 4 meV more in the first or 8 meV in the second, and that gain is counted. One that runs out of steps may have up to 50 meV left. The size correction (after Kumagai and Oba) uses a static permittivity of 7.2 to 7.5 by axis.", "This La has its usual valence at a charge of +1, so at −1 the last electrons may be trapped on the host's atoms beside it. Only the nearest neighbours are listed, so longer bonds may be left out.", "The remaining notes are on the crystal's structure and ground state.", "The gap in r²SCAN is typically 20 to 30% too narrow, by our tests."], "caution": "Some of these results are doubtful; see the notes after them.", "structure": {"cell": {"a": 8.831, "b": 10.027, "c": 9.405, "beta": 91.41}, "sites": [["Ba", "4e", 0.2491, 0.0855, 0.1097], ["Zn", "4e", 0.0804, 0.6857, 0.0568], ["Zn", "4e", 0.4291, 0.0758, 0.7194], ["As", "4e", 0.0598, 0.0861, 0.7431], ["As", "4e", 0.4476, 0.7007, 0.067], ["O", "4e", 0.0093, 0.0638, 0.3076], ["O", "4e", 0.06, 0.1958, 0.6081], ["O", "4e", 0.0547, 0.6308, 0.6226], ["O", "4e", 0.2364, 0.08, 0.8174], ["O", "4e", 0.282, 0.6424, 0.0018], ["O", "4e", 0.4195, 0.1942, 0.5594], ["O", "4e", 0.4383, 0.6381, 0.6206], ["O", "4e", 0.4903, 0.1032, 0.2959]], "relaxed_in": "r²SCAN", "starting_structure": "a measured one from the Crystallography Open Database"}, "values": {"host_band_gap_eV": 5.2, "stable_charges": null, "transition_levels": [{"charges": "+1/-1", "above_valence_band_eV": null, "below_conduction_band_eV": null}]}, "ground_state": {"method": "r²SCAN", "program": "our DFT code", "energy_above_hull_meV_per_atom": 0, "magnetic_order": "none"}, "notes_on_the_results": {"notes": ["VASP then ran HSE06 on three of the defect's structures and on the perfect cell, with the atoms held. Those are the states that were stable in r²SCAN or might become so, with any other spin that lay lowest in PBEsol but that neither of the two could hold, and the hybrid hasn't tested any other charge. The valence-band top is the perfect cell's highest level, moved by r²SCAN's step from its k-point to the true top, and the gap of 5.2 eV is HSE06's by our DFT code.", "As the Fermi level rises through the gap, the defect's charge seems to go from +1 to −1. (+1/−1) isn't settled: at a charge of 0, the study in r²SCAN, with self-interaction taken out, traps its electron, and the hybrid binds it less than that study does, and by under 0.6 eV if at all, on a structure from that study. Whatever that state's energy, the charges +1 and −1 cross 4.18 eV above the valence-band top and 1.02 eV below the conduction-band bottom, so the donor level is at least that deep. The charge of −1 may not be stable at all, since the state at a charge of 0 may lie lower.", "Counting from the valence-band top, the study from r²SCAN's energies, in the same gap, has (+1/0) at 3.91 eV; (0/−1) at 4.10 eV. That study's energy at a charge of 0 isn't plain r²SCAN's, whose self-interaction tends to spread a carrier. The trapped electron's energy is taken from its orbital, as calculated in the same structure without that carrier. Not all of that study's levels are settled.", "At a charge of +1, it has 7 O at 2.51 to 2.67 Å, where Ba had 7 O at 2.72 to 2.86 Å. At a charge of −1, it has 7 O at 2.06 to 2.92 Å, where Ba had 7 O at 2.72 to 2.86 Å, and lies 0.3 Å off the site, and 2 O atoms have moved 0.8 to 1.0 Å off their sites.", "With self-interaction taken out, the study in r²SCAN traps an electron 1.28 eV from the conduction-band bottom, at a charge of 0. Methods can differ by half an eV or more on such a carrier, even on one structure.", "Where La has a partly filled d or f shell, its levels are less sure, since its structures and spins come from semilocal functionals, and a hybrid too can misplace such a shell. At a charge of −1 the extra electrons spread widely from each of the search's usual starting structures that settled in PBEsol, whose conduction band lies too low. So four distorted starting structures were relaxed again at a k-point where that band lies 0.45 eV higher. The lowest structure that kept those electrons localised was relaxed in r²SCAN at the usual k-point, and kept them there too.", "These further numbers aren't settled. A state at a charge of 0 isn't counted, since a carrier is bound less than in r²SCAN with its self-interaction taken out. If it is counted, then by HSE06's own states, at +1, 0 and −1, the metastable (+1/0) lies 0.43 eV below the conduction-band bottom.", "HSE06 often makes so wide a gap too narrow, by a few tenths of an eV or, in the widest, by over 2 eV, so levels may lie further from one edge or both than is given, and one just inside the true gap may be missed."], "on_the_method": {"known_error": "Twenty donors' levels were 0.13 eV from measured ones on average, but the eight deeper than 0.1 eV were 0.3 off and the worst 1.2."}}, "run_times": {"this_property": ["Our DFT code, r²SCAN single point (52 atoms, 16 k-points): 13 s on 16 vCPUs (AMD EPYC).", "Our DFT code, HSE06 single point (52 atoms, 8 k-points): 4.2 min on 32 vCPUs (AMD EPYC).", "Our DFT code, r²SCAN single point with band energies (52 atoms, 24 k-points, bands at 4 k-points): 19 s on 16 vCPUs (AMD EPYC).", "Our DFT code, r²SCAN DFPT Γ-point phonons, permittivity and Born charges with their ground state (52 atoms, 16 k-points, further k-points of its own for the field's response): 4.8 min on 16 vCPUs (AMD EPYC).", "pydefect, finite-size charge corrections, 18 runs: 2 to 4 s each on 4 vCPUs, summing to 43 s.", "Its runs, timed or not, include those on the perfect crystal, and the semilocal search for the defect's structures."]}}